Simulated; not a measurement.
{"formula": "TiO2", "space_group": "P4_2/mnm", "property": "a dopant's or impurity's charge states, levels and formation energy", "of": {"defect": "Gd on Ti's site"}, "series": ["Guests on Ti's site in TiO2 (P4_2/mnm)", "Gd on Ti's site in different crystals"], "results": {"r²SCAN": {"method": {"name": "r²SCAN supercell at one k-point, searched from several starting structures in PBEsol, corrected for its size, and set against HSE06's band edges, with the energies of the states that are stable or nearly so from a larger supercell of 192 atoms, with the 4f electrons of Gd held in the core, as many as Gd³⁺ has", "program": "VASP 6.6.1 for the supercells and the alignment of the band edges, and our DFT code for the host's permittivities, gap in HSE06 and competing phases, with our own scripts for the search, the relaxations and the size correction", "known_error": "As it's run here, 23 levels of single acceptors were 0.20 eV from measured ones on average, or 48% of their mean depth, and mostly too deep. It gave no value for 1 more, which may be the harder ones. The tests of the method as it's run here weren't blind: the calculation, and our rules for which values count, were refined after results on those cases had been seen, though nothing was fitted to them. With earlier builds and no larger supercell, a blind test missed our pass mark on 15 acceptors, whose depths were 0.20 eV from measured ones on average (75% of the mean depth), and mostly too large. Any level at which the 4f shell of Gd gains or loses an electron is missing, and so is any charge that needs one. Formation energies were checked only for 8 interstitial 3d metals in Si, and were 0.43 eV (16%) from measured ones on average, and mostly too low.", "formation_energies": "They are VASP's, all raised by 0.30 eV, which is our DFT code's difference from it on single points at a charge of −1, each with its own elements. That is because VASP's PAW files here are lighter. At a charge of +1 the shifted energy still lies about 0.19 eV above our DFT code's. The codes' difference can change with the guest's valence and bonds, so at another charge most of that shift may not apply."}, "values": {"host_band_gap_in_HSE06_eV": 3.38, "stable_charges": [1, -1], "transition_levels": [{"charges": "+1/-1", "above_valence_band_eV": 0.53, "below_conduction_band_eV": 2.85}], "formation_energy_with_fermi_level_at_valence_band_top_eV": {"+1": 2.64, "-1": 3.69}, "formation_energy_with_fermi_level_in_mid_gap_eV": 2.01, "growth_for_these_energies": {"favours_the_defect": "most", "chemical_potentials_from_elements_at_0_K_eV": {"Gd": -8.39, "Ti": -7.76}, "in_equilibrium_with": ["O₂ gas at 1000 K and 1 bar", "solid Gd₂Ti₄O₁₁ (structure by analogy)"]}, "further_charges_may_be_stable": true}, "bader_charges": {"method": "Bader's partition of r²SCAN's density in our DFT code, on VASP's structures and spins, in units of e. They are usually much smaller than formal charges.", "by_the_cell's_charge": {"+1": {"guest": 2.23, "atom_that_it_replaces": 2.38, "nearest_neighbours": [{"element": "O", "count": 6, "mean_charge": -1.1, "in_the_perfect_crystal": -1.19}]}, "−1": {"guest": 2.2, "atom_that_it_replaces": 2.38, "nearest_neighbours": [{"element": "O", "count": 6, "mean_charge": -1.2, "in_the_perfect_crystal": -1.19}]}}}, "second_code": {"method": "Our DFT code repeated the stable states in r²SCAN as single points on VASP's structures and spins, with its own PAW files and its own energies of the elements. It then searched each for a lower electronic state, with the spin free and the atoms held. The structures, the band edges, any change in a larger supercell and any hydrogen-like estimate are taken from the first calculation, so those aren't checked.", "levels_above_valence_band": {"(+1/−1)": {"VASP_eV": 0.53, "dft_eV": 0.62, "difference_as_percent_of_the_gap": 2.8}}, "formation_energy_from_the_elements_in_mid_gap": {"VASP_eV": 1.07, "dft_eV": 1.37, "difference_as_percent": 27.7}, "search_by_charge": {"+1": "It found no state more than 0.05 eV lower.", "−1": "It found no state more than 0.05 eV lower."}}}, "HSE06": {"method": {"name": "HSE06 supercell at one k-point, with the atoms relaxed from where r²SCAN left them after a search in PBEsol, and corrected for its size, with r²SCAN's changes of energy in a larger supercell of 192 atoms, with the 4f electrons of Gd held in the core, as many as Gd³⁺ has", "program": "Our DFT code, after the semilocal runs in VASP 6.6.1, with our own scripts for the search, the relaxations and the size correction", "known_error": "As it's run here, 22 levels of single acceptors were 0.12 eV from measured ones on average, or 29% of their mean depth. It gave no value for 2 more, which may be the harder ones. The tests of the method as it's run here weren't blind: the calculation, and our rules for which values count, were refined after results on those cases had been seen, though nothing was fitted to them. Any level at which the 4f shell of Gd gains or loses an electron is missing, and so is any charge that needs one."}, "values": {"host_band_gap_eV": 3.42, "stable_charges": [1, -1], "transition_levels": [{"charges": "+1/-1", "above_valence_band_eV": 0.77, "below_conduction_band_eV": 2.64}], "further_charges_may_be_stable": true}}, "DD-RSH-CAM": {"method": {"name": "DD-RSH-CAM supercell at one k-point, with the atoms relaxed from where r²SCAN left them after a search in PBEsol, and corrected for its size, with r²SCAN's changes of energy in a larger supercell of 192 atoms, with the 4f electrons of Gd held in the core, as many as Gd³⁺ has", "program": "Our DFT code, after the semilocal runs in VASP 6.6.1, with our own scripts for the search, the relaxations and the size correction", "known_error": "As it's run here, 20 levels of single acceptors were 0.53 eV from measured ones on average, or 122% of their mean depth, and mostly too deep. We count that as a miss. It gave no value for 4 more, which may be the harder ones. The tests of the method as it's run here weren't blind: the calculation, and our rules for which values count, were refined after results on those cases had been seen, though nothing was fitted to them. Any level at which the 4f shell of Gd gains or loses an electron is missing, and so is any charge that needs one."}, "values": {"host_band_gap_eV": 4.12, "stable_charges": [1, -1], "transition_levels": [{"charges": "+1/-1", "above_valence_band_eV": 1.06, "below_conduction_band_eV": 3.05}], "further_charges_may_be_stable": true}}}, "formation_energy_from_the_elements_in_mid_gap": {"about": "The guest comes from its element at 0 K, and any atom that it replaces returns to its own, so no compound limits their chemical potentials. The Fermi level is in the middle of HSE06's gap, and each method has its own lowest charge there. The elements have r²SCAN's structures and magnetic orders in each method, but for weak moments and moves worth under 0.05 eV, and any change that r²SCAN found in a larger supercell is added in each. Unless it's noted otherwise, the r²SCAN and rev-vdW-DF2 values are VASP's, shifted by our DFT code's difference from it on single points in r²SCAN. The HSE06 value comes from the same code and supercells as its levels, with no dispersion forces. The rev-vdW-DF2 value comes from single points in VASP on r²SCAN's structures and spins, at each charge within 0.5 eV of the lowest in r²SCAN. HSE06's and rev-vdW-DF2's formation energies haven't been checked against measurements. HSE06's value rests on elemental Ti, and a hybrid is poorly suited to a metal with partly filled d bands. The shift of VASP's values is 0.30 eV upwards. The 4f electrons of Gd are held in the core, in the metal too, which may move all these values alike by some tenths of an eV.", "r²SCAN": {"program": "VASP, shifted towards our DFT code", "charge": -1, "energy_eV": 1.37}, "HSE06": {"program": "our DFT code", "charge": -1, "energy_eV": 1.41, "by_charge_with_fermi_level_at_valence_band_top_eV": {"+1": 1.57, "−1": 3.12}}, "rev-vdW-DF2": {"program": "VASP, shifted towards our DFT code", "charge": -1, "energy_eV": 1.31}, "agreement": {"on_the_sign": "they agree", "spread_eV": 0.1, "spread_as_percent_of_the_mean_size": 7}}, "explaining_quantities": {"about": "These are for the first supercell, and the charges that came out stable, except those whose energy is only an estimate. Each functional relaxes from the last one's structure, and stops once it's predicted to gain under 8 meV more (16 in r²SCAN, after its first step), so distances may be a few hundredths of an Å off its own minimum, or still the last one's. One k-point can split bonds that should be equal, by as much as 6% for a soft centre in a narrow gap, and so a splitting of that size doesn't show a real distortion. A guest's move off its site may be false too. Orbitals are Kohn–Sham ones at the supercell's one k-point, which misses the band edges, and count from that functional's own valence-band top with no correction for the cell's charge, so they aren't transition levels. The nearest atoms needn't all be bonded.", "host_band_edges_on_r²SCAN's_structure_with_the_mean_potentials_aligned": {"r²SCAN": {"valence_band_top_eV": 0.0, "conduction_band_bottom_eV": 2.19}, "HSE06": {"valence_band_top_eV": -0.63, "conduction_band_bottom_eV": 2.75}}, "r²SCAN": {"moments_and_shares": "within VASP's atomic spheres", "nearest_atoms_of_the_replaced_atom_Å": {"O": [1.95, 1.95, 1.95, 1.95, 1.98, 1.98]}, "by_charge": {"+1": {"nearest_atoms_Å": {"O": [2.13, 2.2, 2.2, 2.32, 2.32, 2.42]}, "guest_off_its_site_Å": 0.58, "largest_move_of_a_host_atom_Å": 0.89, "the_cell's_moment_μB": 0, "highest_filled_orbital": {"eV": -0.2, "percent_on_the_guest": 0}, "lowest_empty_orbital": {"eV": 2.44, "percent_on_the_guest": 1}}, "-1": {"nearest_atoms_Å": {"O": [2.18, 2.19, 2.29, 2.3]}, "guest_off_its_site_Å": 0.31, "largest_move_of_a_host_atom_Å": 0.4, "the_cell's_moment_μB": 0, "highest_filled_orbital": {"eV": -0.17, "percent_on_the_guest": 0}, "lowest_empty_orbital": {"eV": 2.41, "percent_on_the_guest": 0}}}}, "HSE06": {"moments_and_shares": "Hirshfeld's and Voronoi's, in our DFT code", "nearest_atoms_of_the_replaced_atom_Å": {"O": [1.94, 1.94, 1.94, 1.94, 1.99, 1.99]}, "by_charge": {"+1": {"nearest_atoms_Å": {"O": [2.2, 2.22, 2.32, 2.33, 2.43]}, "guest_off_its_site_Å": 0.56, "largest_move_of_a_host_atom_Å": 0.89, "the_cell's_moment_μB": 0, "highest_filled_orbital": {"eV": -0.23, "percent_on_the_guest": 0}, "lowest_empty_orbital": {"eV": 3.66, "percent_on_the_guest": 0}}, "-1": {"nearest_atoms_Å": {"O": [2.16, 2.19, 2.2, 2.29, 2.3]}, "guest_off_its_site_Å": 0.28, "largest_move_of_a_host_atom_Å": 0.39, "the_cell's_moment_μB": 0, "highest_filled_orbital": {"eV": -0.2, "percent_on_the_guest": 0}, "lowest_empty_orbital": {"eV": 3.59, "percent_on_the_guest": 0}}}}, "DD-RSH-CAM": {"moments_and_shares": "Hirshfeld's and Voronoi's, in our DFT code", "nearest_atoms_of_the_replaced_atom_Å": {"O": [1.94, 1.94, 1.94, 1.94, 1.99, 1.99]}, "by_charge": {"+1": {"nearest_atoms_Å": {"O": [2.2, 2.23, 2.33, 2.35, 2.41]}, "guest_off_its_site_Å": 0.51, "largest_move_of_a_host_atom_Å": 0.88, "the_cell's_moment_μB": 0, "highest_filled_orbital": {"eV": -0.23, "percent_on_the_guest": 0}, "lowest_empty_orbital": {"eV": 4.35, "percent_on_the_guest": 0}}, "-1": {"nearest_atoms_Å": {"O": [2.17, 2.18, 2.21, 2.21, 2.29, 2.29]}, "guest_off_its_site_Å": 0.23, "largest_move_of_a_host_atom_Å": 0.39, "the_cell's_moment_μB": 0, "highest_filled_orbital": {"eV": -0.21, "percent_on_the_guest": 0}, "lowest_empty_orbital": {"eV": 4.27, "percent_on_the_guest": 0}}}}}, "structure": {"host": {"relaxed_in": "r²SCAN", "relaxed_by": "our DFT code", "cell": {"a": 4.596, "c": 2.953}, "sites": [["Ti", "2a", 0, 0, 0], ["O", "4f", 0.3046, 0.3046, 0]], "starting_structure": "a measured one from the Crystallography Open Database"}, "defect_in_r²SCAN": {"supercell_vectors_Å": [[9.193, 0.0, -2.953], [0.0, 4.596, -8.859], [4.596, 9.193, 0.0]], "the_16_nearest_atoms_from_the_guest_by_charge_Å": {"+1": [["O", -0.6, 0.6, -1.96], ["O", 1.94, 1.03, -0.11], ["O", -1.12, -1.89, -0.12], ["O", 1.24, -1.27, 1.5], ["O", -0.49, 1.13, 1.97], ["O", 1.25, -1.29, -1.62], ["O", -2.62, 0.77, -0.13], ["O", -1.0, 2.62, -0.13], ["Ti", 0.41, -0.45, -3.07], ["Ti", 0.5, -0.45, 3.08], ["Ti", -2.29, 1.88, 1.34], ["Ti", -2.0, 1.93, -1.72], ["O", -1.03, -1.72, 2.8], ["O", 1.86, 0.96, 2.87], ["Ti", 2.74, 1.86, 1.39], ["Ti", -1.94, -2.77, 1.29]], "-1": [["O", -0.78, 0.77, -1.85], ["O", -0.79, 0.77, 1.85], ["O", 1.79, 1.25, 0.01], ["O", -1.3, -1.75, 0.0], ["O", 1.14, -1.14, -1.63], ["O", 1.13, -1.15, 1.63], ["O", -1.11, 2.83, 0.0], ["Ti", 0.2, -0.25, -3.03], ["Ti", 0.26, -0.23, 3.04], ["O", -2.86, 1.08, 0.0], ["Ti", -2.12, 2.11, 1.52], ["Ti", -2.17, 2.09, -1.51], ["O", 1.67, 1.16, -2.95], ["O", -1.2, -1.65, 2.95], ["O", 1.65, 1.17, 2.96], ["O", -1.19, -1.66, -2.96]]}}}, "notes": {"on all the methods": ["Charges from +1 to −1 were calculated, in a supercell of 78 atoms whose images lie 9.7 Å apart. There, at one mean-value k-point, away from Γ, VASP relaxed 49 defect structures with PBEsol, and then, with r²SCAN, the best at each charge that the defect held. A relaxation stops, often at its first step in the second functional, once it is predicted to gain under 4 meV more in the first or 8 meV in the second (16 after its first step), and that gain is counted. One that runs out of steps may have up to 50 meV left. The size correction (after Kumagai and Oba) uses a static permittivity of over 200. Of the structures in PBEsol, 16 began from random distortions, at charges of +1 and −1, and ten of these came to no usable end. Where PBEsol left other forms near the best there, the lowest few were relaxed in r²SCAN too. Next, one in PBEsol began from the best structure of a nearby charge. Last, at +1, 16 in PBEsol began with two of the host's O atoms joined. That stage, with its finds carried to nearby charges, lowered the first supercell's own state by 0.79 eV at +1. Since the first supercell's size can decide between close structures, two more of them, at a charge of −1, were relaxed in r²SCAN in a larger one too. No clearly lower state came of that.", "The 4f electrons of Gd are held in the core, so any band edge, level or trapping that they would bring is left out.", "The search didn't go past a charge of +1, at which two O are bonded to each other. Such a state can often take a further hole, so a higher charge may be stable.", "This Gd has no valence electron left to give once the defect's charge is −1, so at +1 the further holes are on the host's atoms.", "Only the nearest neighbours are listed, so longer bonds may be left out.", "Every value leaves out spin–orbit coupling, which in r²SCAN hardly changes the host's gap.", "The host was relaxed with its symmetry kept. On a coarser k-mesh that both codes took, VASP's gap with the supercell's PAW files differs from our DFT code's in HSE06 by −0.077 eV (−2.3%), and in DD-RSH-CAM by −0.083 eV (−2.1%). The conduction-band bottom is set by our DFT code's gap, so depths below it from VASP's cells would change by as much against VASP's own.", "DD-RSH-CAM's share of exact exchange comes from the electronic permittivity in r²SCAN, and wasn't made self-consistent. Fitted to the screening in the random-phase approximation on r²SCAN's bands, its inverse range is 1.44 Å⁻¹.", "The search can still miss a lower structure. In 91 settled defects of a random sample, twelve further random starting structures at each charge that they held lowered the least energy at some Fermi level by over 0.1 eV in 11, in r²SCAN's first supercell. The median of those falls was 0.4 eV (17% of the gap), and the largest 1.9 eV. Counting unstable charges too, 27 of 424 states fell by over 0.1 eV. This record's values include no such further random structures.", "To scale any error here, 0.1 eV is 3% of this crystal's gap in HSE06. The tests and other runs of ours that the methods' notes cite mostly used earlier builds of the programs."], "on r²SCAN": ["Aligned by the mean electrostatic potential, HSE06's valence-band top lies 0.63 eV below r²SCAN's, and its conduction-band bottom 0.56 eV above r²SCAN's, whose gap is 2.19 eV with the supercell's settings. Unless it is said below, a deep level stays put while those edges move, so its depth changes by that edge's shift.", "With r²SCAN, VASP also relaxed the states that are stable or nearly so in a larger supercell, of 192 atoms whose images lie 13.0 Å apart, and corrected them likewise. That changed their energies by −0.04 eV at +1 and +0.01 eV at −1. The results include those changes, while the structures are the first cell's. Any other charge takes the change of the nearest one that was repeated. Counting from the valence-band top, the first cell alone gave (+1/−1) at 0.50 eV.", "The level (+1/−1) takes more than one electron at once (negative U), and there the charge 0 lies 0.53 eV higher by a hydrogen-like estimate.", "At a charge of +1, it has 6 O at 2.13 to 2.42 Å, where Ti had 6 O at 1.95 to 1.98 Å, and lies 0.6 Å off the site, and one O atom has moved 0.9 Å away from the defect's site, and two O have formed a bond of 1.47 Å.", "O₂ is taken as no richer than at 1000 K and 1 bar, and all else is at 0 K.", "In such a compound of Ti, HSE06's gap may be too wide as well as too narrow, and the levels' depths err with it. The edges' error also passes into the formation energies of charged states, and of those with a shallow or localised carrier.", "The chemical potentials rest on energies at 0 K in r²SCAN, by our DFT code, of the elements, the host and any competing phases, each relaxed within its symmetry and searched for lower magnetic states in small cells. Those phases were picked from lists of known and predicted crystals by earlier calculations and learned potentials' estimates, so one may have been missed. Unmeasured cells that seem to be only the host with a little of the guest weren't counted.", "The potentials depend on a compound of which our lists have no measured structure. If it isn't really so stable, the defect would usually cost less.", "In our DFT code's runs too the 4f electrons of Gd were held in the core, which can put a potential that is counted from the metal some tenths of an eV off.", "Between the charges +1 and −1 this Gd's Bader charge changes by only 0.03 e, so the carriers that make that difference probably lie mostly on the host's atoms."], "on HSE06": ["Our DFT code then relaxed the perfect cell and three of the defect's structures in HSE06, on the same lattice. The perfect cell's atoms moved by up to 0.02 Å, which gained 0.06 eV, and the defect's structures were given the same moves beforehand. The valence-band top and the gap of 3.42 eV are HSE06's by our DFT code for the crystal's own cell, whose atoms were relaxed likewise, but on a k-mesh and with its symmetry kept. That widened the gap by 0.04 eV.", "At each structure's end our DFT code searched for a lower electronic state, with the net spin free. The atoms were held in that search, so it can miss a state that is lower only once they have moved. For the states that count it found none more than 0.03 eV lower.", "With r²SCAN, VASP also relaxed the states that are stable or nearly so in a larger supercell, of 192 atoms whose images lie 13.0 Å apart, and corrected them likewise. That changed their energies by −0.04 eV at +1 and +0.01 eV at −1. HSE06 wasn't run in that cell, and its energies at those charges are given the same changes. Any other charge takes the change of the nearest one that was repeated.", "As the Fermi level rises through the gap, the defect's charge goes from +1 to −1. (+1/−1) lies 0.77 eV above the valence-band top and 2.64 eV below the conduction-band bottom. It takes more than one electron at once (negative U), and there the charge 0 lies 0.52 eV higher.", "Counting from the valence-band top, the study from r²SCAN's energies, in HSE06's gap of 3.38 eV on r²SCAN's structure, has (+1/−1) at 0.53 eV.", "The defect's own relaxation in HSE06 gained 0.13 eV at +1, 0.15 eV at 0 and 0.05 eV at −1.", "In such a compound of Ti, HSE06's gap may be too wide as well as too narrow, and the levels' depths err with it."], "on DD-RSH-CAM": ["Our DFT code then relaxed the perfect cell and three of the defect's structures in DD-RSH-CAM, on the same lattice. The perfect cell's atoms moved by up to 0.02 Å, which gained 0.12 eV, and the defect's structures were given the same moves beforehand. The valence-band top and the gap of 4.12 eV are DD-RSH-CAM's by our DFT code for the crystal's own cell, whose atoms were relaxed likewise, but on a k-mesh and with its symmetry kept. That widened the gap by 0.07 eV. DD-RSH-CAM's share of exact exchange falls from 100% at short range to 14% at long range, which is the inverse of the crystal's electronic permittivity, and is half way between at 0.3 Å. Where a band edge is made of d levels whose shell isn't full, DD-RSH-CAM's gap can be far too wide: by 1 to 3 eV in the monoxides from MnO to NiO (Liu et al., 2020, J. Phys.: Condens. Matter 32, 015502). In our tests it is 0.7 eV too wide in TiO₂, whose shell is empty, and in LiCoO₂, whose cobalt has no moment, it is 6.5 eV where HSE06 gives 4.2.", "At each structure's end our DFT code searched for a lower electronic state, with the net spin free. The atoms were held in that search, so it can miss a state that is lower only once they have moved. For the states that count it found none more than 0.03 eV lower.", "With r²SCAN, VASP also relaxed the states that are stable or nearly so in a larger supercell, of 192 atoms whose images lie 13.0 Å apart, and corrected them likewise. That changed their energies by −0.04 eV at +1 and +0.01 eV at −1. DD-RSH-CAM wasn't run in that cell, and its energies at those charges are given the same changes. Any other charge takes the change of the nearest one that was repeated.", "As the Fermi level rises through the gap, the defect's charge goes from +1 to −1. (+1/−1) lies 1.06 eV above the valence-band top and 3.05 eV below the conduction-band bottom. It takes more than one electron at once (negative U), and there the charge 0 lies 0.24 eV higher.", "Counting from the valence-band top, the study from r²SCAN's energies, in HSE06's gap of 3.4 eV, has (+1/−1) at 0.53 eV. That puts (+1/−1) 2.85 eV below HSE06's conduction-band bottom.", "At a charge of −1, it has 6 O at 2.17 to 2.29 Å, where Ti had 6 O at 1.94 to 2.00 Å.", "The defect's own relaxation in DD-RSH-CAM gained 0.20 eV at +1, 0.21 eV at 0 and 0.09 eV at −1.", "The following capture's numbers are only for information, and aren't settled, since one of its two states isn't counted as stable. At a charge of 0 the defect can capture an electron from the conduction-band bottom, which frees 3.30 eV. The atoms then move, by 3.0 amu^½ Å in mass-weighted distance, and give 1.52 eV to phonons, so the emission peaks at 1.78 eV. Of that relaxation, 0.32 eV is the correction for the cell's size, mostly for the ions' polarisation beyond it. The motion and its forces are only those within the cell. By the forces that set off that motion, the phonons' mean energy is 57 meV, and so the Huang–Rhys factor is 26. That makes the band 0.69 eV wide at half its height in the cold, and 0.77 eV at 300 K. The two states' parabolas cross 0.52 eV up, which is the classical barrier to capture without light. Any error in DD-RSH-CAM's gap passes into these energies. This capture is at the level (0/−1), 0.82 eV above the valence-band top and 3.30 eV below the conduction-band bottom. That isn't among the levels above, since the state at a charge of 0 misses being stable by 0.24 eV where it comes nearest."]}, "run_times": ["HSE06 single point, with a search for lower states, in our DFT code (78 atoms): 280 s on 8 vCPUs (AMD EPYC).", "HSE06 relaxation, with a search for lower states, in our DFT code (78 atoms): 139 s on 8 vCPUs (AMD EPYC).", "HSE06 band edges of the host in our DFT code (6 atoms): 11 s on 16 vCPUs (AMD EPYC).", "HSE06 relaxation of the host's own cell in our DFT code (6 atoms): 34 s on 8 vCPUs (Intel Xeon).", "HSE06 band edges of the host in our DFT code (6 atoms): 11 s on 8 vCPUs (AMD EPYC).", "HSE06 relaxation, with a search for lower states, in our DFT code, 3 runs (78 atoms): 18 to 31 s each on one H200.", "DD-RSH-CAM single point, with a search for lower states, in our DFT code (78 atoms): 417 s on 8 vCPUs (AMD EPYC).", "DD-RSH-CAM relaxation, with a search for lower states, in our DFT code, 2 runs (78 atoms): 310 to 587 s each on 8 vCPUs (AMD EPYC).", "DD-RSH-CAM band edges of the host in our DFT code (6 atoms): 13 s on 16 vCPUs (AMD EPYC).", "DD-RSH-CAM relaxation of the host's own cell in our DFT code (6 atoms): 21 s on 8 vCPUs (AMD EPYC).", "DD-RSH-CAM band edges of the host in our DFT code (6 atoms): 43 s on 8 vCPUs (Intel Xeon).", "DD-RSH-CAM relaxation, with a search for lower states, in our DFT code, 3 runs (78 atoms): 28 to 56 s each on one H200.", "DD-RSH-CAM single point, with a search for lower states, in our DFT code (78 atoms): 17 s on one H200.", "HSE06 single point of a reference in our DFT code, 2 runs (2 atoms): 27 to 37 s each on 8 vCPUs (AMD EPYC).", "r²SCAN single point, with a search for lower states, in our DFT code, 3 runs (78 atoms): 48 to 58 s each on 8 vCPUs (AMD EPYC, Intel Xeon).", "r²SCAN single point of a reference in our DFT code, 2 runs (2 atoms): 6 s each on 8 vCPUs (AMD EPYC)."]}